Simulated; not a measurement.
{"formula": "Si2ON2", "space_group": "Cmc2_1", "property": "point defect", "of": {"defect": "Mn on Si's site"}, "method": {"name": "DD-RSH-CAM supercell at one k-point, with the atoms relaxed from where r²SCAN left them after a search in PBEsol, and corrected for its size, with r²SCAN's changes of energy in a larger supercell of 160 atoms", "program": "VASP 6.6.1, with our DFT code for the band gap and the permittivities, and pydefect 0.10.1 for the correction", "known_error": "Only four levels of V to Ni in semiconductors were checked, which were 0.5 eV from measured ones on average and up to 1.2; those tests had no larger supercell and no relaxation in the hybrid. This method failed a later check on 3d metals on a host atom's site, though it would have passed without the cases in Ge. It missed 4 of 13 measured levels, and we allowed at most a fifth. With each missed one put at a band edge, it was off by 27% of the gap on average, and a guess of mid-gap by 28%. That leaves out 32 more, which it hadn't settled or hadn't been run for. Of the 8 in hosts other than Ge it missed 1, and was off by 19%, against that guess's 23%."}, "notes": ["Charges from +3 to −3 were calculated, in a supercell of 80 atoms whose images lie 10.5 Å apart. There, at one mean-value k-point, away from Γ, VASP relaxed 56 defect structures with PBEsol, and then, with r²SCAN, the best at each charge that the defect held. A relaxation stops, often at its first step in the second functional, once it is predicted to gain under 4 meV more in the first or 8 meV in the second, and that gain is counted. One that runs out of steps may have up to 50 meV left. The size correction (after Kumagai and Oba) uses a static permittivity of 5.3 to 6.4 by axis.", "Only the nearest neighbours are listed, so longer bonds may be left out.", "In our tests on nine oxides of Zn, Cd or main-group metals, DD-RSH-CAM's gap was always wider than the measured one, by 0.7 eV on average. So this gap may be too wide, and levels may lie nearer one edge or both than is given.", "The remaining notes are on the crystal's structure and ground state.", "The gap in r²SCAN is typically 20 to 30% too narrow, by our tests."], "caution": "Some of these results are doubtful; see the notes after them.", "values": {"host_band_gap_eV": 8.13, "stable_charges": null, "transition_levels": [{"charges": "+3/+1", "above_valence_band_eV": null, "below_conduction_band_eV": null}, {"charges": "+1/0", "above_valence_band_eV": null, "below_conduction_band_eV": null}, {"charges": "0/-1", "above_valence_band_eV": null, "below_conduction_band_eV": null}, {"charges": "-1/-2", "above_valence_band_eV": null, "below_conduction_band_eV": null}]}, "structure": {"cell": {"a": 8.885, "b": 5.501, "c": 4.856}, "sites": [["Si", "8b", 0.1768, 0.1506, 0], ["O", "4a", 0, 0.2108, 0.0513], ["N", "8b", 0.2183, 0.1241, 0.6552]], "relaxed_in": "r²SCAN", "starting_structure": "a measured one from the Crystallography Open Database"}, "ground_state": {"method": "r²SCAN", "program": "our DFT code", "energy_above_hull_meV_per_atom": 0, "magnetic_order": "none"}, "notes_on_the_results": {"notes": ["VASP then relaxed the perfect cell and seven of the defect's structures in DD-RSH-CAM, on the same lattice. The perfect cell's atoms moved by up to 0.10 Å, which gained 0.27 eV, and the defect's structures were given the same moves beforehand. The valence-band top is the perfect cell's highest level, moved by r²SCAN's step from its k-point to the true top. The gap of 8.13 eV is DD-RSH-CAM's by our DFT code on r²SCAN's structure, less the 0.11 eV by which relaxing narrowed it at the cell's k-point. DD-RSH-CAM's share of exact exchange falls from 100% at short range to 31% at long range, which is the inverse of the crystal's electronic permittivity, and is half way between at 0.3 Å.", "With r²SCAN, VASP also relaxed the states that are stable or nearly so in a larger supercell, of 160 atoms whose images lie 13.2 Å apart, and corrected them likewise. That changed their energies by −0.03 eV at +1, −0.01 eV at 0, −0.04 eV at −1, −0.20 eV at −2 and −0.08 eV at −3. DD-RSH-CAM wasn't run in that cell, and its energies at those charges are given the same changes. A still larger cell might move a level by up to as much again, either way.", "As the Fermi level rises through the gap, the defect's charge seems to go from +3 to +1, then 0, then −1, then −2. (+3/+1) isn't settled: at a charge of +2, a further electron may well be held like the one before it, but this method can't show by how much. Whatever that state's energy, the charges +3 and +1 cross 0.44 eV above the valence-band top and 7.70 eV below the conduction-band bottom. The charge of +1 may not be stable at all, since the state at a charge of +2 may lie lower. (+1/0) isn't settled, and came out 1.58 eV above the valence-band top and 6.55 eV below the conduction-band bottom. (0/−1) isn't settled, and came out 2.19 eV above the valence-band top and 5.94 eV below the conduction-band bottom. (−1/−2) isn't settled, and came out 4.26 eV above the valence-band top and 3.87 eV below the conduction-band bottom.", "Counting from the valence-band top, the study from r²SCAN's energies, in HSE06's gap of 6.6 eV, has (+1/0) at 1.56 eV; (0/−1) at 2.66 eV; (−1/−2) at 4.15 eV. That puts (+1/0) 5.04 eV, (0/−1) 3.94 eV and (−1/−2) 2.46 eV below HSE06's conduction-band bottom.", "At a charge of +3, with two unpaired electrons and 56% of the atoms' spin on one Mn, it has 1 O at 1.75 Å and 3 N at 1.87 to 2.00 Å, where Si had 1 O at 1.61 Å and 3 N at 1.72 Å, and lies 0.3 Å off the site. At a charge of +1, with two unpaired electrons and 71% of the atoms' spin on one Mn, it has 1 O at 1.77 Å and 3 N at 1.83 to 2.00 Å, where Si had 1 O at 1.61 Å and 3 N at 1.72 Å, and lies 0.3 Å off the site. At a charge of 0, with three unpaired electrons and 85% of the atoms' spin on one Mn, it has 1 O at 1.78 Å and 3 N at 1.85 Å, where Si had 1 O at 1.61 Å and 3 N at 1.72 Å. At a charge of −1, with four unpaired electrons and 97% of the atoms' spin on one Mn, it has 1 O at 1.80 Å and 3 N at 1.88 to 1.96 Å, where Si had 1 O at 1.61 Å and 3 N at 1.72 Å. At a charge of −2, with five unpaired electrons and 98% of the atoms' spin on one Mn, it has 1 O at 1.92 Å and 3 N at 2.00 to 2.04 Å, where Si had 1 O at 1.61 Å and 3 N at 1.72 Å.", "The defect's own relaxation in DD-RSH-CAM gained 2.16 eV at +3, 0.79 eV at +1, 0.05 eV at 0, 0.04 eV at −1, 0.06 eV at −2 and 0.36 eV at −3.", "The following capture's numbers are only for information, and aren't settled, since its level isn't. At a charge of −2 the defect can capture a hole from the valence-band top, which frees 4.26 eV. The atoms then move, by 2.2 amu^½ Å in mass-weighted distance, and give 1.13 eV to phonons, so the emission peaks at 3.13 eV. Of that relaxation, 0.31 eV is the correction for the cell's size, mostly for the ions' polarisation beyond it. The motion and its forces are only those within the cell. By the forces that set off that motion, the phonons' mean energy is 99 meV, and so the Huang–Rhys factor is 11. That makes the band 0.79 eV wide at half its height in the cold, and 0.80 eV at 300 K. The two states' parabolas cross 2.2 eV up, which is the classical barrier to capture without light. Any error in DD-RSH-CAM's gap passes into these energies.", "Where Mn has a partly filled d or f shell, its levels are less sure, since its starting structures and spins come from semilocal functionals, and a hybrid too can misplace such a shell. At a charge of +3 and +1 the host's own atoms have taken moments in the hybrid, which the runs without spin lack. That can make it far too stable, so these levels and energies can't be trusted.", "The functionals r²SCAN and HSE06 agree that this defect can turn positive (a donor level) or negative (an acceptor level), and that it is stable at a charge of +1, 0, −1 and −2. A level counts here however deep it is, and needn't dope the crystal. Further charges may be stable in each. The defect has no settled list of charges in DD-RSH-CAM. Of the levels that can be compared, (+1/0) differs most: r²SCAN and HSE06 put it 24% and 15% of the way up their gaps, and differ by 9% of the gap. Levels that aren't settled in DD-RSH-CAM are left out of this comparison, and the functionals may differ more on those. These results aren't independent: each hybrid starts from r²SCAN's structures and spins and tries no other charge, and r²SCAN takes HSE06's band edges.", "Across a series of dopants on Si's site in this crystal, r²SCAN, HSE06 and DD-RSH-CAM mostly agree on the trend of the levels that all three give as values. Among 9 dopants, 36 pairs of those levels have the same charges and lie at least 5% of the gap apart in some functional, and all three put 34 of these pairs in the same order. That leaves out any level that one of them doesn't settle, on which they may agree less. On whether a dopant can turn positive, negative, both or neither anywhere in the gap, they agree for 6 of the 7 whose stable charges all three give."]}, "run_times": {"this_property": ["Our DFT code, r²SCAN DFPT permittivity and Born charges with their ground state (10 atoms, 72 k-points, further k-points of its own for the field's response): 9 s on 4 vCPUs (AMD EPYC).", "Our DFT code, RPA@r²SCAN dielectric matrix at one q-point with its ground state (10 atoms, 6 k-points, 1,065 empty bands, 150 eV screening cutoff): 17 s on 16 vCPUs (AMD EPYC).", "Our DFT code, DD-RSH-CAM single point (10 atoms, 60 k-points): 16 s on 16 vCPUs (AMD EPYC).", "Our DFT code, DD-RSH-CAM's screened stand-in single point with band energies (10 atoms, 60 k-points, bands at 2 k-points): 23 s on 16 vCPUs (AMD EPYC).", "Our DFT code, r²SCAN single point (10 atoms, 72 k-points): 4 s on 4 vCPUs (AMD EPYC).", "Our DFT code, HSE06 single point with band energies (10 atoms, 60 k-points, bands at 2 k-points): 28 s on 16 vCPUs (AMD EPYC).", "Our DFT code, r²SCAN single point with band energies (10 atoms, 180 k-points, bands at 4 k-points): 5 s on 4 vCPUs (AMD EPYC).", "Our DFT code, r²SCAN DFPT Γ-point phonons, permittivity and Born charges with their ground state (10 atoms, 72 k-points, further k-points of its own for the field's response): 14 s on 16 vCPUs (AMD EPYC).", "pydefect, finite-size charge corrections, 70 runs: 1 to 4 s each on 4 vCPUs, summing to 2.5 min.", "Its runs, timed or not, include those on the perfect crystal, and the semilocal search for the defect's structures."]}}